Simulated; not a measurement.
{"formula": "Ra2InTaO6", "space_group": "Fm-3m", "property": "refractive index and optical absorption", "method": {"name": "r²SCAN by independent particles, moved to HSE06's gap, without excitons, local fields, phonons or spin–orbit coupling", "program": "dft", "known_error": "In our tests on 54 crystals with direct gaps over 1.2 eV, it missed the refractive index measured below the gap by 3% on average, while Abbe numbers were about a quarter too high, and absorption near the edge was often only half the measured."}, "notes": ["The onsets share the error of HSE06's gap. In our tests on 35 oxides of early transition metals to which it gave over 4 eV, HSE06's gap was always wider than the measured one, mostly an edge of absorption, by 1.0 eV on average.", "The remaining notes are on the crystal's structure and ground state.", "Nearly all the compounds of Ra from which the hull is built are copies of like elements' compounds, so a missing competing phase is likelier than usual.", "In a wide-gap oxide of Ti, V, Nb, Ta, Mo or W, the gap in r²SCAN is typically 0 to 15% below the measured edge of absorption, by our tests."], "values": {"refractive_index_at_long_wavelengths": 2.05, "electronic_permittivity": 4.19, "refractive_index_at_589_nm": 2.09, "abbe_number": 39, "onset_of_direct_absorption_at_1_per_μm_eV": 5.94, "onset_above_band_gap_eV": 0.29, "onset_of_direct_absorption_at_10_per_μm_eV": 6.12, "direct_absorption_at_589_nm_per_μm": 0, "efficiency_of_an_ideal_solar_cell_0.5_μm_thick_by_direct_absorption_percent": 0.0}, "structure": {"cell": {"a": 8.396}, "sites": [["Ra", "8c", 0.25, 0.25, 0.25], ["In", "4a", 0, 0, 0], ["Ta", "4b", 0.5, 0.5, 0.5], ["O", "24e", 0.2615, 0, 0]], "relaxed_in": "r²SCAN", "starting_structure": "a guess, made by putting other elements into another crystal's structure, with its cell estimated from like compounds, by learned potentials and a fit to DFT's volumes"}, "ground_state": {"method": "r²SCAN", "program": "dft", "energy_above_hull_meV_per_atom": 0, "magnetic_order": "none"}, "notes_on_the_results": {"notes": ["Every transition is moved up by 1.07 eV, which makes the least direct gap 5.67 eV, as in HSE06. That is also its band gap, to within 0.02 eV.", "The transition across r²SCAN's least direct gap, at X, is forbidden or nearly so: its Kane energy 2|p|²/m is under 0.01 eV. The first transition at that point whose mean Kane energy is 1 eV or more lies 0.83 eV higher.", "Up to 13 eV, the mean ε₂, smoothed by 0.1 eV, has peaks of 9.2 at 7.0 eV, 4.4 at 10.0 eV and 5.0 at 12.2 eV.", "Spin–orbit coupling, which is left out, narrows the band gap by 0.05 eV, but hardly changes the least direct one."]}, "run_times": {"this_property": ["HSE06 single point (10 atoms, 4×4×4 k-mesh): 6 s on 16 vCPUs (AMD EPYC).", "r²SCAN single point with independent-particle optics, 2 runs (10 atoms, 5×5×5 k-mesh): 5 s (1 k-point for the optics, 35 empty bands) and 65 s (47 empty bands, k·p interpolation between the k-points) on 4 vCPUs.", "Together these used 6.3 vCPU-minutes."]}}